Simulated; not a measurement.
{"formula": "Ca(HF2)F", "space_group": "Cmce", "property": "spin–orbit splittings at the band edges", "method": {"name": "r²SCAN with spin–orbit coupling", "program": "dft", "known_error": "In our tests on 11 semiconductors with no atom heavier than tellurium, r²SCAN's split-off energies were typically 5% under the measured ones (in Carrier and Wei, arXiv:cond-mat/0403409), while its gaps are usually too narrow, and its spin splittings have had only one test against measurement (Sakano et al., arXiv:1205.3005)."}, "notes": ["The bands, and so the gap, were made self-consistent with spin–orbit coupling, with no atom moved.", "The crystal has an inversion, which with time reversal keeps every level twofold, so no band's spins are split.", "Coordinates of k are in the reciprocal axes of the conventional cell.", "The remaining notes are on the crystal's structure and ground state.", "The gap of a halide in r²SCAN is typically 25 to 35% too narrow, by our tests."], "caution": "The crystal's structure or ground state is in some doubt; see the notes after the results.", "values": {"r²SCAN_gap_without_the_coupling_eV": 8.48, "r²SCAN_gap_with_the_coupling_eV": 8.48, "valence_top_at": "zone-boundary point k = (0, 1, 0)", "conduction_bottom_at": "Γ", "valence_spin_splitting_meV": 0, "valence_spin_splitting_coefficient_α_eV_Å": 0, "conduction_spin_splitting_meV": 0, "conduction_spin_splitting_coefficient_α_eV_Å": 0}, "structure": {"cell": {"a": 7.407, "b": 8.372, "c": 6.835}, "sites": [["Ca", "8f", 0, 0.1808, 0.141], ["H", "8d", 0.3238, 0, 0], ["F", "8f", 0, 0.0932, 0.8276], ["F", "16g", 0.1791, 0.1238, 0.4323]], "relaxed_in": "r²SCAN", "starting_structure": "a calculated one from the Alexandria database"}, "ground_state": {"method": "r²SCAN", "program": "dft", "energy_above_hull_meV_per_atom": 20, "magnetic_order": "none"}, "notes_on_the_results": {"notes": ["Without the coupling, neither edge is a threefold level that lies clear of the other bands, so no split-off energy is given.", "The remaining notes are on the crystal's structure and ground state.", "The crystal's relaxation moved far from the starting structure.", "The crystal's relaxation began in space group P2_1/c with 20 atoms in the primitive cell, and ended within 0.03 Å of the higher symmetry of space group Cmce."]}, "run_times": {"this_property": ["r²SCAN+SOC single point with band energies (20 atoms, 48 k-points, with a search for the band edges over many further k-points): 24 s on 16 vCPUs (Intel Xeon)."]}}